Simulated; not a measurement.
{"formula": "BaSeO3", "space_group": "Pnma", "property": "large polarons", "method": {"name": "r²SCAN, by Fröhlich's model and Feynman's solution of it, from the band masses, the Born charges and the vibrations at Γ", "program": "dft", "known_error": "In our tests on six simple semiconductors and halides, the electrons' coupling lay within 20% of the value that follows from measurements in five (listed by Devreese, arXiv:cond-mat/0004497) and was half of it in CuCl (whose measured phonon we took from memory), and holes, edges of d or f bands and compounds of Pb, Bi or Po weren't tested."}, "notes": ["Spin–orbit coupling is left out. Where an edge is made of the levels of Se, other than s levels, it can change that carrier's mass severalfold, and the other values change with the mass.", "Masses are in electron masses, at the polar phonons' energy from each band edge, and α is the Fröhlich coupling. The model leaves out short-range forces, which can trap a carrier whatever its α.", "Here k is in the reciprocal vectors of the cell that is given.", "The remaining notes are on the crystal's structure and ground state.", "The gap in r²SCAN is typically 20 to 30% too narrow, by our tests."], "caution": "Some of these results are doubtful; see the notes after them.", "values": {"electron_frohlich_coupling": 7.66, "electron_polaron_binding_meV": null, "electron_polaron_mass_m_e": null, "hole_frohlich_coupling": 6.8, "hole_polaron_binding_meV": null, "hole_polaron_mass_m_e": null, "mean_longitudinal_polar_phonon_meV": 37}, "structure": {"cell": {"a": 13.129, "b": 5.657, "c": 4.711}, "sites": [["Ba", "4c", 0.1461, 0.25, 0.0324], ["Se", "4c", 0.419, 0.25, 0.9977], ["O", "4c", 0.4408, 0.25, 0.6417], ["O", "8d", 0.1616, 0.5169, 0.5361]], "relaxed_in": "r²SCAN", "starting_structure": "a calculated one from the Alexandria database"}, "ground_state": {"method": "r²SCAN", "program": "dft", "energy_above_hull_meV_per_atom": 0, "magnetic_order": "none"}, "notes_on_the_results": {"notes": ["ε∞ is 3.19 and ε₀ is 9.21, and 1/ε∞ − 1/ε₀, as a mean over directions, is 0.204. The longitudinal polar modes that screen most lie between 18 and 99 meV. One mean stands for them only roughly.", "Electrons, at a point near k = (0, 0.2, 0.46): the conductivity mass is 2.7, and α uses ⟨√m⟩² = 3.5, over 2 bands. Summed over the polar modes, α is 7.66, and with a mean phonon of 37 meV the length √(ħ/2mω) is 5.5 Å. The polaron is bound by 337 meV, and its mass is 250. With the band's anisotropy, the coupling is taken to add to the polaron's mass as α = 9.67 would in a round band. The bands' mixing, which is left out, would make the polaron heavier. By direction and band, the masses run from about 1.2 to 44 or more, so one mass stands for them only roughly. The polaron's binding and mass count as no value, since so strongly coupled a carrier may well trap itself and hop, which a large polaron's model doesn't describe.", "Holes, at the zone-boundary point k = (0, 0.5, 0.5): the conductivity mass is 2.5, and α uses ⟨√m⟩² = 2.7, over 2 bands. Summed over the polar modes, α is 6.80, and with a mean phonon of 37 meV the length √(ħ/2mω) is 6.2 Å. The polaron is bound by 287 meV, and its mass is 49. The bands' mixing, which is left out, would make the polaron heavier. The polaron's binding and mass count as no value, since so strongly coupled a carrier may well trap itself and hop, which a large polaron's model doesn't describe."]}, "run_times": {"this_property": ["r²SCAN DFPT Γ-point phonons, permittivity and Born charges with their ground state (20 atoms, 24 k-points, further k-points of its own for the field's response): 48 s on 16 vCPUs (Intel Xeon).", "r²SCAN single point with band energies, 2 runs (20 atoms, 24 k-points): 14 s (bands at 56 k-points) and 33 s (bands at 204 k-points) on 16 vCPUs (Intel Xeon).", "r²SCAN single point with band energies (20 atoms, 24 k-points, bands at 1 k-point): 16 s on 4 vCPUs (Intel Xeon).", "Together these used 26 vCPU-minutes."]}}